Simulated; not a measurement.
{"film": "amorphous In–Zn oxide (In:Zn = 1:5)", "defect": "an oxygen vacancy", "method": "Plane-wave PAW DFT in VASP 6.6.1, with the potentials In_d, Ga_d_GW, Zn, O and H, at 450 eV, in a periodic amorphous cell of about 72 metal atoms, made self-consistent at the one k-point (¼, ¼, ¼). Each run begins with a rough one in PBEsol, which in a charged cell gives a BRMIX warning, as it starts from neutral atoms. Every run is a single point at a structure that r²SCAN relaxed in our DFT code, in a cell that a learned potential had quenched. A defect's structure is a minimum from a search about one site. It needn't be the lowest there, nor its charge the stable one. The cell has one defect for about 100 O, and a uniform background cancels any charge. Its O are matched to the perfect film's by the least movement, which also names any vacant site, and a distance from the defect is from the nearest of that site and its H. r²SCAN and LAK are meta-GGAs, and HSE06 is a screened hybrid. A shift is a core electron's binding energy, as XPS sees it, less its element's mean in the perfect cell. An initial-state shift has no hole, and is that of the depth of r²SCAN's 1s level, for the metals too. A shift with the hole comes from the cost in total energy of taking an electron from one atom's O 1s, In 3d, Ga 2p or Zn 2p shell and out of the cell, while the valence electrons relax, without spin, and the atoms and the other core electrons are held. That cost less the 1s level's depth is set against its mean over eight O, or two atoms of that metal, drawn at random from the perfect cell, and the difference is added to the initial-state shift. A defect's cell is aligned with the perfect one on the levels of the half of the atoms that lie furthest from the defect. The atoms described are any hydroxyl's O, the nearest metal to any H on metal and, where electrons are trapped, the nearby metal or pair of metals whose spheres gain most s electrons in r²SCAN. Beside an H, those must also match the metals that hold the electrons in our DFT code. If that leaves no O or no metal, the most changed one is added, which is that within 4 Å whose 1s level the defect moves most, up or down. In, Ga and Zn count as bonded to O within 2.65, 2.35 and 2.5 Å, and to H within 2.45, 2.2 and 2.25, and H to O within 1.3.", "film's_making": "The film is modelled by 6 cubic, periodic and stoichiometric cells of 150 atoms, with no surface and no hydrogen of their own. A learned potential cooled each from a melt, at 30 K/ps from 1,900 to 700 K, at no pressure. Most compositions were cooled more slowly, but those like this one then tend to crystallise. 2 more of this film's cells were dropped for beginning to crystallise. r²SCAN relaxed the cells to zero pressure, though a cube keeps a shear stress of about 1 GPa, and aged them: it put a vacancy (neutral, and +2) or a proton at each O, or a hydride beside each metal atom, relaxed, undid that and relaxed again, and kept any form that was over 0.04 eV lower with no O–O or metal–metal bond. A wider search can still find lower ones. A sputtered or ALD film isn't made so, and its structure may differ.", "known_errors": "An initial-state shift can have the wrong sign beside a defect: in our first 450 or so defects, r²SCAN's hole added 0.4 to 1.0 eV at a hydroxyl, and took 0.3 to 1.0 eV from a metal with trapped electrons, 0.2 ± 0.1 from a hydride's metal and 0.1 ± 0.2 from an O beside a vacancy. Beside a charged defect that was alone, with no free carriers, the shifts would be roughly 0.2 eV higher for each positive charge and lower for each negative one, which can be 100% of them, and that isn't added. The few drawn atoms leave the zero of the shifts with a hole unsure by about 0.04 eV, or 8% of a shift of 0.5 eV. In five defects' cells, a cutoff of 600 eV or four k-points moved r²SCAN's shifts by at most 0.01 eV, or 2% of their mean size. Between gases, such shifts were within about 5% of those of PySCF with all electrons, though each metal had only two or three gases. No larger cell was tried, and no second code has repeated a film.", "lab_check": "Against hydroxyls' measured O 1s shifts in eight crystalline hydroxides and oxyhydroxides, r²SCAN's were 14% (0.16 eV) off on average, mostly too small, which passes our bar of 25%. LAK's and HSE06's were 12% off. In amorphous InGaZnO₄, ZnGa₂O₄ and ZnAl₂O₄, seven separations of O 1s from a metal's line, less the same in that metal's own oxide, were 92% (0.23 eV) off in r²SCAN, which misses that bar, though the sources themselves scatter by 0.1 to 0.3 eV. The shifts of metal–metal bonds in GaSe and InSe had the right sign and were 33% too small, but are too few for a test. No shift at a vacancy or a hydride was checked.", "series": "XPS shifts: oxygen vacancies in amorphous In–Zn oxide (In:Zn = 1:5)", "cell": {"name": "cell 4, site 115", "atoms_with_no_defect": "In12 Zn60 O78", "side_Å": 12.29, "film's_density_g/cm³": 5.92}, "charge": "+2", "metals_about_the_vacant_site_in_the_perfect_film": "Zn4", "atoms_within_4_Å_of_the_defect_or_described_below,_by_their_numbers_in_this_cell,_xyz_in_Å": "the vacant site: 0.00 0.00 0.00; O 119: 1.00 1.11 0.71; Zn 48: 1.13 -0.86 1.28; Zn 68: 1.27 1.42 -1.15; Zn 18: -1.61 1.20 -1.46; Zn 27: -0.61 1.85 1.58; O 113: 0.02 0.69 -2.43; O 116: -1.52 2.45 -0.09; O 106: -0.16 -2.18 1.96; O 98: 2.39 -1.77 -0.03; O 143: -0.89 -2.46 -1.47; O 115: -1.78 0.67 2.56; Zn 37: -0.57 -3.26 0.27; Zn 35: 2.51 -1.46 -1.86; Zn 61: -0.92 -0.89 3.26; O 103: -2.74 -0.09 -2.22; In 1: -0.51 -1.40 -3.25; O 91: 2.71 -0.27 2.35; Zn 31: -2.77 -1.94 -1.43; Zn 12: -3.34 -0.02 1.64; In 0: 2.90 1.78 1.75; O 130: -3.60 -1.37 0.22", "atoms": [{"line": "O 1s of atom 119", "is": "the most changed O within 4 Å", "neighbours_(and_how_many_O_each_metal_has)": "Zn at 1.91 Å (3 O), Zn at 1.98 Å (4 O), Zn at 2.05 Å (4 O), In at 2.27 Å (5 O)", "from_the_defect_Å": 1.65, "in_the_perfect_film": "Zn at 1.96 Å (4 O), Zn at 1.97 Å (4 O), Zn at 2.09 Å (5 O), In at 2.10 Å (5 O)", "moved_from_there_Å": 1.29, "initial-state_shift_in_r²SCAN_eV": 0.87, "of_which_the_change_from_the_perfect_film_eV": 1.28, "shift_with_the_hole_eV": {"r²SCAN": 0.81, "LAK": 0.85, "HSE06": 0.87}}, {"line": "Zn 2p of atom 18", "is": "the most changed metal within 4 Å", "neighbours": "O at 1.86, 1.87 and 1.97 Å; nearest metal Zn at 2.91 Å", "from_the_defect_Å": 2.49, "in_the_perfect_film": "O at 1.91, 1.92, 2.01 and 2.03 Å; nearest metal Zn at 2.68 Å", "moved_from_there_Å": 0.52, "initial-state_shift_in_r²SCAN_eV": 1.25, "of_which_the_change_from_the_perfect_film_eV": 1.17, "shift_with_the_hole_eV": {"r²SCAN": 1.11, "LAK": 1.12, "HSE06": 1.21}}], "other_atoms_within_4_Å": {"columns": "the atom (and its neighbours), its distance from the defect in Å, its initial-state shift in r²SCAN, and the change in that from the perfect film, in eV", "rows": ["Zn 48 (4 O) 1.92 0.72 0.58", "Zn 68 (3 O, was 4 O) 2.22 1.16 0.83", "Zn 27 (4 O) 2.51 0.47 0.59", "O 113 (In2Zn2) 2.53 0.85 0.72", "O 116 (InZn3) 2.89 0.73 1.05", "O 106 (Zn4) 2.94 0.77 0.22", "O 98 (Zn4) 2.97 0.88 0.21", "O 143 (InZn3) 3.00 0.01 0.15", "O 115 (Zn4) 3.19 0.33 -0.02", "Zn 37 (4 O) 3.32 0.01 0.01", "Zn 35 (3 O) 3.45 1.18 0.11", "Zn 61 (4 O) 3.51 0.12 -0.01", "O 103 (Zn4) 3.53 0.47 0.13", "In 1 (5 O) 3.58 0.20 0.08", "O 91 (InZn3) 3.59 -0.01 -0.06", "Zn 31 (4 O) 3.67 0.15 0.01", "Zn 12 (4 O) 3.73 0.07 -0.09", "In 0 (5 O) 3.83 0.19 0.27", "O 130 (Zn4) 3.86 0.28 0.00"]}, "initial-state_shifts_in_r²SCAN_of_the_cell's_77_O": {"mean_change_from_the_perfect_film_of_the_10_within_4_Å_eV": 0.37, "greatest_eV": {"here": 0.88, "at_the_same_sites_in_the_perfect_film": 0.67}, "number_over_+0.8_eV": {"here": 3, "at_the_same_sites_in_the_perfect_film": 0}}, "rough_addition_to_the_shifts_beside_the_defect_if_it_were_alone,_with_no_background_or_free_carriers,_as_a_point_charge_in_the_film's_calculated_static_permittivity_eV": 0.45, "mean_seconds_for_one_hole_on_16_vCPUs,_with_the_last_two_starting_from_r²SCAN's_orbitals": {"the start in PBEsol": 152, "r²SCAN": 238, "LAK": 330, "HSE06": 1788}, "run_times": ["r²SCAN ground state, with core levels and field gradients, in VASP, 2 runs (149 to 150 atoms): 481 to 872 s each on 16 vCPUs (AMD EPYC).", "single points with a core hole in r²SCAN, then LAK, then HSE06, in VASP, 2 runs (149 atoms): 2,199 to 2,816 s each on 16 vCPUs (AMD EPYC).", "LAK ground state, with core levels and field gradients, in VASP (149 atoms): 463 s on 16 vCPUs (Intel Xeon).", "HSE06 ground state, with core levels and field gradients, in VASP (149 atoms): 2,147 s on 16 vCPUs (AMD EPYC)."]}